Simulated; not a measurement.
{"reaction": "Ga(MeCp) → Ga + MeCp", "what": "Loss of MeCp from (methylcyclopentadienyl)gallium as a radical, in the gas", "ligands": {"MeCp": "methylcyclopentadienyl"}, "about": "Each species is calculated as one uncharged molecule in vacuum, in its lowest form found, whatever its form in a real solid, liquid or vapour. Molecules are chosen to fill series, and some have never been made.", "series": ["Loss of MeCp from M(MeCp) as a radical, in the gas", "Loss of X from GaX as a radical, in the gas"], "method": {"program": "The DFT code, in Gaussian basis sets, with all electrons and scalar relativity (X2C).", "structures": "Shapes, conformers and spins were searched with the learned potential OrbMol-v2. The lowest few of each spin were then relaxed in PBE0-D3(BJ), which also gave the harmonic vibrations. That used x2c-TZVPPall on C and H, and the energies' basis on other atoms.", "energies": "Single points on those structures, each with a search for lower electronic states, in x2c-TZVPPall (quadruple zeta from K on) with added diffuse functions, and with no counterpoise correction. Open shells are unrestricted, and so is a singlet where that lowers it. Each species has the spin that is lowest in ωB97M-V, which is the main method. ωB97M(2) is a double hybrid.", "CCSD(T)": "On restricted Hartree–Fock orbitals, in x2c-TZVPPall, plus MP2's change on going to x2c-QZVPPall with added diffuse functions. Hf to Hg instead have cc-pwCVTZ-PP and cc-pwCVQZ-PP, with core potentials. The valence is correlated, with any shells just under it, and the rest is frozen. It isn't extrapolated to a complete basis.", "thermal_terms": "An ideal gas at 1 bar, of rigid rotors with PBE0-D3(BJ)'s unscaled harmonic vibrations. The entropy of modes under about 100 cm⁻¹ is damped by Grimme's formula. Only one conformer counts, so entropies and free energies of floppy molecules are rough. All the methods share these terms, and the spin–orbit shift.", "charges_and_bond_orders": "Intrinsic charges and spin populations come from the DFT code's own form of intrinsic atomic orbitals, and bond orders are Wiberg–Mayer indices in similar orbitals.", "spin_orbit_coupling": "Only degenerate radicals' first-order lowering is counted, from their PBE0 orbitals, or for a free atom from the DFT code's built-in PBE atom."}, "check_against_measurements": "This reaction counts as unchecked, as the check had too few cases like it. On 36 measured main-group bond enthalpies (nearly all to H, halogens or alkyls, and none of them to Ga or In), ωB97M-V is off by a mean of 10 kJ/mol (3.1%), and passes the marks that were set beforehand.", "check_of_the_search": "Of 139 random reactions that were searched again, with 2.5 times the effort and other random starts, 0 of 263 species and 2 of 32 saddles came out over 4 kJ/mol lower. The largest fall in a barrier was 41 kJ/mol (13%). The reaction enthalpies moved by a mean of 0.1 kJ/mol (0.04%). That leaves out 1 whose repeat hadn't ended.", "products_less_reactants": {"enthalpy_at_298_K_kJ_per_mol": {"ωB97M-V": 337.7, "PBE0-D3(BJ)": 335.7, "r²SCAN-D4": 334.0, "ωB97M(2)": 353.3, "CCSD(T)": 346.1}, "agreement": "The 5 values agree on its sign. They span 19 kJ/mol, or 6% of ωB97M-V's.", "its_parts_kJ_per_mol": {"ωB97M-V electronic energy": 351.6, "spin–orbit shift": -7.1, "PBE0-D3(BJ) zero-point energy": -10.2, "heating to 298 K": 3.4}, "PBE0-D3(BJ)_entropy_at_298_K_J_per_mol_K": 139, "ωB97M-V_Gibbs_energy_at_1_bar_kJ_per_mol": {"298 K": 296, "500 K": 268, "700 K": 239}, "D3(BJ)_dispersion's_part_of_PBE0's_value_kJ_per_mol": 5.8}, "the_broken_bond_in_PBE0-D3(BJ)": {"ligand": "MeCp", "binds": "by 5 of its 5 possible donor atoms", "distances_Å": {"Ga–C": [2.404, 2.404, 2.408, 2.408, 2.429]}, "sum_of_those_bonds'_orders": 1.29, "ligand's_intrinsic_charge_e": -0.25, "ligand's_Bader_charge_e": -0.49, "electronic_energy_to_part_the_unrelaxed_fragments_kJ_per_mol": 368, "their_relaxation_afterwards_kJ_per_mol": {"the rest": 0, "the ligand": -19}}, "ceilings_on_the_rate": {"method": "A rough ceiling, as no path was searched: the equilibrium constant, times the rate at which the two products would rejoin if every collision of hard spheres 5 Å across did so, and at most kT/h. A barrier to rejoining, a change of spin or the need to line up makes the real rate lower, perhaps by powers of ten. It's the forward rate alone, in the high-pressure limit, so a small molecule at a reactor's pressure can be far slower, and a surface far faster. The rates aren't checked against measurements, and an error of 10 kJ/mol changes one 8-fold at 300 °C. The methods share their entropies, whose error can be tenfold too, and isn't in the spread.", "200 °C": {"log10_of_the_rate_per_s": {"ωB97M-V": -20.2, "PBE0-D3(BJ)": -20.0, "r²SCAN-D4": -19.8, "ωB97M(2)": -21.9, "CCSD(T)": -21.1}, "spread_across_methods_in_powers_of_ten": 2.1, "in_ωB97M-V": {"set_by": "the products' parting", "ΔH_kJ_per_mol": 339, "log10_of_the_prefactor_of_exp(−ΔH/RT)_per_s": 17.2}}, "300 °C": {"log10_of_the_rate_per_s": {"ωB97M-V": -13.7, "PBE0-D3(BJ)": -13.5, "r²SCAN-D4": -13.4, "ωB97M(2)": -15.1, "CCSD(T)": -14.5}, "spread_across_methods_in_powers_of_ten": 1.8, "in_ωB97M-V": {"set_by": "the products' parting", "ΔH_kJ_per_mol": 340, "log10_of_the_prefactor_of_exp(−ΔH/RT)_per_s": 17.3}}, "400 °C": {"log10_of_the_rate_per_s": {"ωB97M-V": -9.1, "PBE0-D3(BJ)": -9.0, "r²SCAN-D4": -8.9, "ωB97M(2)": -10.4, "CCSD(T)": -9.8}, "spread_across_methods_in_powers_of_ten": 1.5, "in_ωB97M-V": {"set_by": "the products' parting", "ΔH_kJ_per_mol": 341, "log10_of_the_prefactor_of_exp(−ΔH/RT)_per_s": 17.3}}}, "species": [{"species": "Ga(MeCp)", "name": "(methylcyclopentadienyl)gallium", "formula": "C6H7Ga", "spin": "singlet", "spins_tried": ["singlet", "triplet"], "starts_relaxed": {"by the learned potential": 30, "by DFT, until clearly higher": 2}, "in_PBE0-D3(BJ)": {"bonds_to_the_centre": [{"ligand": "MeCp", "count": 1, "binds": "by 5 of its 5 possible donor atoms", "distances_Å": {"Ga–C": [2.404, 2.404, 2.408, 2.408, 2.429]}, "sum_of_those_bonds'_orders": 1.29, "ligand's_intrinsic_charge_e": -0.25}], "centre's_charge_e": {"intrinsic": 0.25, "Bader": 0.49}, "dipole_moment_D": 0.37, "highest_filled_level_eV": -6.61, "orbital_gap_eV": 6.29, "zero_point_energy_kJ_per_mol": 291.3, "entropy_at_298_K_J_per_mol_K": 351, "strongest_harmonic_infrared_bands_[cm⁻¹,km/mol]": [[261, 26], [323, 32], [804, 119], [859, 40], [3045, 35]], "atoms_Å": "Ga 0.000 0.000 0.000; C -1.242 0.491 2.004; C -1.934 -0.560 1.358; C -2.180 -1.926 1.905; C -2.404 -0.051 0.125; C -2.019 1.305 0.019; C -1.299 1.641 1.183; H -0.760 0.424 2.968; H -2.275 -2.665 1.109; H -1.372 -2.244 2.566; H -3.106 -1.949 2.486; H -2.972 -0.609 -0.606; H -2.229 1.961 -0.812; H -0.859 2.602 1.404"}}, {"species": "Ga", "name": "gallium atom", "formula": "Ga", "spin": "doublet", "⟨S²⟩_in_ωB97M-V": 0.753, "spins_tried": ["doublet", "quartet"], "in_PBE0-D3(BJ)": {"centre's_intrinsic_spin_population": 1.0, "dipole_moment_D": 0.0, "highest_filled_level_eV": -3.76, "orbital_gap_eV": 1.87, "zero_point_energy_kJ_per_mol": 0.0, "entropy_at_298_K_J_per_mol_K": 169, "atoms_Å": "Ga 0.000 0.000 0.000"}}, {"species": "MeCp", "name": "methylcyclopentadienyl radical", "formula": "C6H7", "smiles": "CC1=CC=C[CH]1", "spin": "doublet", "⟨S²⟩_in_ωB97M-V": 0.765}], "run_times": ["search over shapes, conformers and spins, with the learned potential OrbMol-v2, 2 runs (13 to 14 atoms): 31 to 39 s each on 4 vCPUs (AMD EPYC).", "PBE0-D3(BJ) relaxations and vibrations, in the DFT code (14 atoms): 182 s on 8 vCPUs (AMD EPYC).", "single points in four functionals, with PBE0's charges and bond orders, in the DFT code (14 atoms): 79 s on 8 vCPUs (AMD EPYC).", "PBE0-D3(BJ) relaxations and vibrations, in the DFT code, 2 runs (1 to 13 atoms): 8 to 57 s each on 4 vCPUs (AMD EPYC).", "single points in four functionals, with PBE0's charges and bond orders, in the DFT code, 2 runs (1 to 13 atoms): 12 to 67 s each on 4 vCPUs (AMD EPYC).", "CCSD(T) in a triple-zeta basis, and MP2 in a quadruple-zeta one, in the DFT code, 2 runs (13 to 14 atoms): 88 to 118 s each on 16 vCPUs (AMD EPYC).", "CCSD(T) in a triple-zeta basis, and MP2 in a quadruple-zeta one, in the DFT code (1 atoms): 7 s on 4 vCPUs (AMD EPYC).", "PBE0-D3(BJ) single points of the two unrelaxed fragments, in the DFT code (13 atoms): 14 s on 4 vCPUs (AMD EPYC)."]}